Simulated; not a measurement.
{"series": "Responses to fields and strains: ZnO with 2 X on cation sites, in a cell of 48 formula units, stress-free", "what_changes": "the element X", "about": "These values are gathered from the members' own records, and the series may have further members that aren't given here. A pair of members is compared in the methods that have both. The methods disagree on it if two put it in opposite orders, each by more than any stated margin, and it's otherwise too close to tell if one is within that margin. Signs are counted likewise. A percentage is null where the mean size is within the margin. Agreement between methods doesn't show that they're right.", "quantities": [{"quantity": "the wurtzite phase's static permittivity along c", "methods_and_checks": ["DFT, for one domain at 0 K, from structures that the learned potential PET-MAD proposed. Each functional has its own relaxations. Against measurements, the static permittivity of stress-free cells in r²SCAN+rVV10 had errors of +12 to +18% (2 values) in ZnO and its alloys."], "members": [{"member": "Mg", "r²SCAN+rVV10": 9.32, "r²SCAN": 9.45, "PBEsol": 10.55, "LDA": 9.84, "HSE06": 8.91}, {"member": "Be", "r²SCAN+rVV10": 9.44, "r²SCAN": 9.58, "PBEsol": 10.64, "LDA": 9.92, "HSE06": 9.05}, {"member": "Ca", "r²SCAN+rVV10": 9.52, "r²SCAN": 9.65, "PBEsol": 10.7, "LDA": 10.0, "HSE06": 9.1}, {"member": "Sr", "r²SCAN+rVV10": 9.65, "r²SCAN": 9.78, "PBEsol": 10.86, "LDA": 10.15, "HSE06": 9.22}, {"member": "Cd", "r²SCAN+rVV10": 9.69, "r²SCAN": 9.81, "PBEsol": 11.12, "LDA": 10.36, "HSE06": 9.15}, {"member": "Mn", "note": "No value in r²SCAN+rVV10. Its gap is under 0.3 eV, so no response was calculated. Its own record lists a doubt. In r²SCAN the wurtzite phase's gap is under 0.6 eV, where a functional's error in the gap can weigh heavily on the responses.", "r²SCAN": 9.9, "HSE06": 9.07}, {"member": "Co", "note": "No value in r²SCAN+rVV10. Its gap is under 0.3 eV, so no response was calculated.", "HSE06": 9.01}], "agreement": {"margin": 0.05, "all methods": {"on_each_member's_sign": {"agree": 6, "disagree": 0}, "on_each_pair's_order": {"agree": 8, "disagree": 3, "too_close_to_tell": 4}}, "r²SCAN against HSE06": {"on_each_member's_sign": {"agree": 6, "disagree": 0}, "on_each_pair's_order": {"agree": 8, "disagree": 2, "too_close_to_tell": 5}, "mean_difference": 0.612, "mean_absolute_difference_as_percent_of_the_mean_size": 6.7, "mean_absolute_difference_in_changes_between_members_as_percent_of_their_mean_size": 99.5}, "r²SCAN+rVV10 against HSE06": {"on_each_member's_sign": {"agree": 5, "disagree": 0}, "on_each_pair's_order": {"agree": 7, "disagree": 0, "too_close_to_tell": 3}, "mean_difference": 0.438, "mean_absolute_difference_as_percent_of_the_mean_size": 4.8, "mean_absolute_difference_in_changes_between_members_as_percent_of_their_mean_size": 44.4}, "PBEsol against HSE06": {"on_each_member's_sign": {"agree": 5, "disagree": 0}, "on_each_pair's_order": {"agree": 7, "disagree": 1, "too_close_to_tell": 2}, "mean_difference": 1.69, "mean_absolute_difference_as_percent_of_the_mean_size": 18.6, "mean_absolute_difference_in_changes_between_members_as_percent_of_their_mean_size": 111.1}, "LDA against HSE06": {"on_each_member's_sign": {"agree": 5, "disagree": 0}, "on_each_pair's_order": {"agree": 7, "disagree": 1, "too_close_to_tell": 2}, "mean_difference": 0.968, "mean_absolute_difference_as_percent_of_the_mean_size": 10.7, "mean_absolute_difference_in_changes_between_members_as_percent_of_their_mean_size": 98.6}}}, {"quantity": "the wurtzite phase's e33, in C/m²", "methods_and_checks": ["DFT, for one domain at 0 K, from structures that the learned potential PET-MAD proposed. Each functional has its own relaxations. Against measurements, the constants e of stress-free cells in r²SCAN+rVV10 had errors of +9 to +43% (3 values) in ZnO and its alloys."], "members": [{"member": "Mg", "r²SCAN+rVV10": 1.34, "r²SCAN": 1.27, "PBEsol": 1.26, "LDA": 1.33, "HSE06": 1.18}, {"member": "Be", "r²SCAN+rVV10": 1.31, "r²SCAN": 1.24, "PBEsol": 1.22, "LDA": 1.29, "HSE06": 1.14}, {"member": "Ca", "r²SCAN+rVV10": 1.39, "r²SCAN": 1.32, "PBEsol": 1.29, "LDA": 1.36, "HSE06": 1.22}, {"member": "Sr", "r²SCAN+rVV10": 1.36, "r²SCAN": 1.29, "PBEsol": 1.27, "LDA": 1.35, "HSE06": 1.19}, {"member": "Cd", "r²SCAN+rVV10": 1.34, "r²SCAN": 1.28, "PBEsol": 1.26, "LDA": 1.33, "HSE06": 1.17}, {"member": "Mn", "note": "No value in r²SCAN+rVV10. Its gap is under 0.3 eV, so no response was calculated. Its own record lists a doubt. In r²SCAN the wurtzite phase's gap is under 0.6 eV, where a functional's error in the gap can weigh heavily on the responses.", "r²SCAN": 1.27, "HSE06": 1.16}, {"member": "Co", "note": "No value in r²SCAN+rVV10. Its gap is under 0.3 eV, so no response was calculated.", "HSE06": 1.15}], "agreement": {"margin": 0.015, "all methods": {"on_each_member's_sign": {"agree": 6, "disagree": 0}, "on_each_pair's_order": {"agree": 9, "disagree": 0, "too_close_to_tell": 6}}, "r²SCAN against HSE06": {"on_each_member's_sign": {"agree": 6, "disagree": 0}, "on_each_pair's_order": {"agree": 10, "disagree": 0, "too_close_to_tell": 5}, "mean_difference": 0.102, "mean_absolute_difference_as_percent_of_the_mean_size": 8.6, "mean_absolute_difference_in_changes_between_members_as_percent_of_their_mean_size": 26.0}, "r²SCAN+rVV10 against HSE06": {"on_each_member's_sign": {"agree": 5, "disagree": 0}, "on_each_pair's_order": {"agree": 8, "disagree": 0, "too_close_to_tell": 2}, "mean_difference": 0.168, "mean_absolute_difference_as_percent_of_the_mean_size": 14.2, "mean_absolute_difference_in_changes_between_members_as_percent_of_their_mean_size": 11.1}, "PBEsol against HSE06": {"on_each_member's_sign": {"agree": 5, "disagree": 0}, "on_each_pair's_order": {"agree": 7, "disagree": 0, "too_close_to_tell": 3}, "mean_difference": 0.08, "mean_absolute_difference_as_percent_of_the_mean_size": 6.8, "mean_absolute_difference_in_changes_between_members_as_percent_of_their_mean_size": 22.2}, "LDA against HSE06": {"on_each_member's_sign": {"agree": 5, "disagree": 0}, "on_each_pair's_order": {"agree": 7, "disagree": 0, "too_close_to_tell": 3}, "mean_difference": 0.152, "mean_absolute_difference_as_percent_of_the_mean_size": 12.9, "mean_absolute_difference_in_changes_between_members_as_percent_of_their_mean_size": 27.8}}}, {"quantity": "the wurtzite phase's d33 with its plane clamped, in pm/V", "methods_and_checks": ["DFT, for one domain at 0 K, from structures that the learned potential PET-MAD proposed. Each functional has its own relaxations. Against measurements, the constants d of stress-free cells in r²SCAN+rVV10 had errors of +71 to +122% (2 values) in ZnO and its alloys."], "members": [{"member": "Mg", "r²SCAN+rVV10": 6.07, "r²SCAN": 5.83, "PBEsol": 5.89, "LDA": 5.65, "HSE06": 5.44}, {"member": "Be", "r²SCAN+rVV10": 5.67, "r²SCAN": 5.43, "PBEsol": 5.48, "LDA": 5.26, "HSE06": 5.07}, {"member": "Ca", "r²SCAN+rVV10": 6.79, "r²SCAN": 6.49, "PBEsol": 6.4, "LDA": 6.16, "HSE06": 5.96}, {"member": "Sr", "r²SCAN+rVV10": 6.6, "r²SCAN": 6.33, "PBEsol": 6.37, "LDA": 6.12, "HSE06": 5.87}, {"member": "Cd", "r²SCAN+rVV10": 6.21, "r²SCAN": 5.95, "PBEsol": 5.98, "LDA": 5.74, "HSE06": 5.5}, {"member": "Mn", "note": "No value in r²SCAN+rVV10. Its gap is under 0.3 eV, so no response was calculated. Its own record lists a doubt. In r²SCAN the wurtzite phase's gap is under 0.6 eV, where a functional's error in the gap can weigh heavily on the responses.", "r²SCAN": 5.81, "HSE06": 5.39}, {"member": "Co", "note": "No value in r²SCAN+rVV10. Its gap is under 0.3 eV, so no response was calculated.", "HSE06": 5.27}], "agreement": {"margin": 0.05, "all methods": {"on_each_member's_sign": {"agree": 6, "disagree": 0}, "on_each_pair's_order": {"agree": 13, "disagree": 0, "too_close_to_tell": 2}}, "r²SCAN against HSE06": {"on_each_member's_sign": {"agree": 6, "disagree": 0}, "on_each_pair's_order": {"agree": 14, "disagree": 0, "too_close_to_tell": 1}, "mean_difference": 0.435, "mean_absolute_difference_as_percent_of_the_mean_size": 7.9, "mean_absolute_difference_in_changes_between_members_as_percent_of_their_mean_size": 18.3}, "r²SCAN+rVV10 against HSE06": {"on_each_member's_sign": {"agree": 5, "disagree": 0}, "on_each_pair's_order": {"agree": 10, "disagree": 0}, "mean_difference": 0.7, "mean_absolute_difference_as_percent_of_the_mean_size": 12.6, "mean_absolute_difference_in_changes_between_members_as_percent_of_their_mean_size": 25.3}, "PBEsol against HSE06": {"on_each_member's_sign": {"agree": 5, "disagree": 0}, "on_each_pair's_order": {"agree": 9, "disagree": 0, "too_close_to_tell": 1}, "mean_difference": 0.456, "mean_absolute_difference_as_percent_of_the_mean_size": 8.2, "mean_absolute_difference_in_changes_between_members_as_percent_of_their_mean_size": 10.0}, "LDA against HSE06": {"on_each_member's_sign": {"agree": 5, "disagree": 0}, "on_each_pair's_order": {"agree": 9, "disagree": 0, "too_close_to_tell": 1}, "mean_difference": 0.218, "mean_absolute_difference_as_percent_of_the_mean_size": 3.9, "mean_absolute_difference_in_changes_between_members_as_percent_of_their_mean_size": 7.2}}}, {"quantity": "the wurtzite phase's thickness coupling kt², in %", "methods_and_checks": ["DFT, for one domain at 0 K, from structures that the learned potential PET-MAD proposed. Each functional has its own relaxations. This quantity wasn't checked against measurements in ZnO."], "members": [{"member": "Mg", "r²SCAN+rVV10": 9.0, "r²SCAN": 8.2, "PBEsol": 7.4, "LDA": 7.9, "HSE06": 7.5}, {"member": "Be", "r²SCAN+rVV10": 8.1, "r²SCAN": 7.4, "PBEsol": 6.6, "LDA": 7.2, "HSE06": 6.7}, {"member": "Ca", "r²SCAN+rVV10": 10.1, "r²SCAN": 9.1, "PBEsol": 8.0, "LDA": 8.7, "HSE06": 8.3}, {"member": "Sr", "r²SCAN+rVV10": 9.5, "r²SCAN": 8.6, "PBEsol": 7.8, "LDA": 8.4, "HSE06": 7.9}, {"member": "Cd", "r²SCAN+rVV10": 8.9, "r²SCAN": 8.1, "PBEsol": 7.1, "LDA": 7.7, "HSE06": 7.4}, {"member": "Mn", "note": "No value in r²SCAN+rVV10. Its gap is under 0.3 eV, so no response was calculated. Its own record lists a doubt. In r²SCAN the wurtzite phase's gap is under 0.6 eV, where a functional's error in the gap can weigh heavily on the responses.", "r²SCAN": 7.7, "HSE06": 7.2}, {"member": "Co", "note": "No value in r²SCAN+rVV10. Its gap is under 0.3 eV, so no response was calculated.", "HSE06": 7.1}], "agreement": {"margin": 0.15, "all methods": {"on_each_member's_sign": {"agree": 6, "disagree": 0}, "on_each_pair's_order": {"agree": 14, "disagree": 0, "too_close_to_tell": 1}}, "r²SCAN against HSE06": {"on_each_member's_sign": {"agree": 6, "disagree": 0}, "on_each_pair's_order": {"agree": 14, "disagree": 0, "too_close_to_tell": 1}, "mean_difference": 0.683, "mean_absolute_difference_as_percent_of_the_mean_size": 9.1, "mean_absolute_difference_in_changes_between_members_as_percent_of_their_mean_size": 14.7}, "r²SCAN+rVV10 against HSE06": {"on_each_member's_sign": {"agree": 5, "disagree": 0}, "on_each_pair's_order": {"agree": 9, "disagree": 0, "too_close_to_tell": 1}, "mean_difference": 1.56, "mean_absolute_difference_as_percent_of_the_mean_size": 20.6, "mean_absolute_difference_in_changes_between_members_as_percent_of_their_mean_size": 24.3}, "PBEsol against HSE06": {"on_each_member's_sign": {"agree": 5, "disagree": 0}, "on_each_pair's_order": {"agree": 9, "disagree": 0, "too_close_to_tell": 1}, "mean_difference": -0.18, "mean_absolute_difference_as_percent_of_the_mean_size": 2.4, "mean_absolute_difference_in_changes_between_members_as_percent_of_their_mean_size": 16.2}, "LDA against HSE06": {"on_each_member's_sign": {"agree": 5, "disagree": 0}, "on_each_pair's_order": {"agree": 9, "disagree": 0, "too_close_to_tell": 1}, "mean_difference": 0.42, "mean_absolute_difference_as_percent_of_the_mean_size": 5.6, "mean_absolute_difference_in_changes_between_members_as_percent_of_their_mean_size": 13.5}}}, {"quantity": "the wurtzite phase's C33, in GPa", "methods_and_checks": ["DFT, for one domain at 0 K, from structures that the learned potential PET-MAD proposed. Each functional has its own relaxations. Against measurements, the stiffness of stress-free cells in r²SCAN+rVV10 had errors of −19 to +14% (5 values) in ZnO and its alloys."], "members": [{"member": "Mg", "r²SCAN+rVV10": 220.0, "r²SCAN": 218.0, "PBEsol": 214.0, "LDA": 235.0, "HSE06": 217.0}, {"member": "Be", "r²SCAN+rVV10": 230.0, "r²SCAN": 228.0, "PBEsol": 223.0, "LDA": 246.0, "HSE06": 226.0}, {"member": "Ca", "r²SCAN+rVV10": 205.0, "r²SCAN": 204.0, "PBEsol": 201.0, "LDA": 221.0, "HSE06": 204.0}, {"member": "Sr", "r²SCAN+rVV10": 206.0, "r²SCAN": 204.0, "PBEsol": 200.0, "LDA": 220.0, "HSE06": 203.0}, {"member": "Cd", "r²SCAN+rVV10": 216.0, "r²SCAN": 215.0, "PBEsol": 211.0, "LDA": 232.0, "HSE06": 213.0}, {"member": "Mn", "note": "No value in r²SCAN+rVV10. Its gap is under 0.3 eV, so no response was calculated. Its own record lists a doubt. In r²SCAN the wurtzite phase's gap is under 0.6 eV, where a functional's error in the gap can weigh heavily on the responses.", "r²SCAN": 218.0, "HSE06": 216.0}, {"member": "Co", "note": "No value in r²SCAN+rVV10. Its gap is under 0.3 eV, so no response was calculated.", "HSE06": 218.0}], "agreement": {"margin": 1.5, "all methods": {"on_each_member's_sign": {"agree": 6, "disagree": 0}, "on_each_pair's_order": {"agree": 13, "disagree": 0, "too_close_to_tell": 2}}, "r²SCAN against HSE06": {"on_each_member's_sign": {"agree": 6, "disagree": 0}, "on_each_pair's_order": {"agree": 13, "disagree": 0, "too_close_to_tell": 2}, "mean_difference": 1.33, "mean_absolute_difference_as_percent_of_the_mean_size": 0.6, "mean_absolute_difference_in_changes_between_members_as_percent_of_their_mean_size": 8.9}, "r²SCAN+rVV10 against HSE06": {"on_each_member's_sign": {"agree": 5, "disagree": 0}, "on_each_pair's_order": {"agree": 9, "disagree": 0, "too_close_to_tell": 1}, "mean_difference": 2.8, "mean_absolute_difference_as_percent_of_the_mean_size": 1.3, "mean_absolute_difference_in_changes_between_members_as_percent_of_their_mean_size": 10.2}, "PBEsol against HSE06": {"on_each_member's_sign": {"agree": 5, "disagree": 0}, "on_each_pair's_order": {"agree": 9, "disagree": 0, "too_close_to_tell": 1}, "mean_difference": -2.8, "mean_absolute_difference_as_percent_of_the_mean_size": 1.3, "mean_absolute_difference_in_changes_between_members_as_percent_of_their_mean_size": 3.4}, "LDA against HSE06": {"on_each_member's_sign": {"agree": 5, "disagree": 0}, "on_each_pair's_order": {"agree": 9, "disagree": 0, "too_close_to_tell": 1}, "mean_difference": 18.2, "mean_absolute_difference_as_percent_of_the_mean_size": 8.6, "mean_absolute_difference_in_changes_between_members_as_percent_of_their_mean_size": 13.6}}}]}